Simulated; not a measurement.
{"formula": "Fe2BP3O12", "space_group": "P6_3/m", "property": "relaxed structure and ground state", "method": {"name": "LDA", "program": "dft", "in_general": "The crystal is relaxed with density functional theory in a plane-wave PAW code, using LDA, the local density approximation, with spin. DFT starts from a learned potential's guess (PET-MAD or PET-OMat) where that lies near the starting structure, and from the starting structure too where the guess goes far. A few collinear magnetic orders are tried wherever a moment survives, and the relaxation keeps the starting symmetry unless such an order lowers it. All this is at 0 K, for perfectly ordered crystals, without zero-point energy, spin–orbit coupling, a Hubbard U or long-range dispersion forces.", "caveats": ["Its PAW files were made for PBE, and in tests two programs' LDA formation energies typically differed by 0.01 eV per atom, and by 0.02 in oxides."]}, "values": {"volume_Å3_per_atom": 11.15, "density_g_per_cm3": 3.37, "formation_energy_eV_per_atom": -2.216, "band_gap_eV": 0.98, "least_direct_gap_eV": 1.01, "magnetic_order": "antiferromagnetic", "net_spin_moment_μB_per_formula_unit": 0.0, "largest_atomic_spin_moment_μB": 3.66}, "structure": {"cell": {"a": 7.953, "c": 7.331}, "sites": [["Fe", "4f", "1/3", "2/3", 0.0485], ["B", "2a", 0, 0, 0.25], ["P", "6h", 0.3607, 0.0446, 0.25], ["O", "6h", 0.0608, 0.1921, 0.25], ["O", "6h", 0.1247, 0.5254, 0.25], ["O", "12i", 0.1657, 0.7314, 0.5782]], "relaxed_in": "LDA", "starting_structure": "a measured one from the Crystallography Open Database", "before_relaxation": {"space_group": "P6_3/m", "cell": {"a": 8.031, "c": 7.409}, "sites": [["Fe", "4f", "1/3", "2/3", 0.0481], ["B", "2a", 0, 0, 0.25], ["P", "6h", 0.3604, 0.045, 0.25], ["O", "6h", 0.0571, 0.1904, 0.25], ["O", "6h", 0.1263, 0.5214, 0.25], ["O", "12i", 0.1624, 0.7282, 0.5797]]}}, "measured": ["Measured at an unlisted temperature: a = 8.031 Å and c = 7.409 Å (Zhang et al., Journal of Solid State Chemistry, 2010; COD 1563586). The relaxed volume is 3.0% smaller. In the measured cell, the relaxed fractional coordinates put every atom within 0.04 Å of its measured place."], "notes_on_the_results": {"notes": ["Relaxed Fe₂BP₃O₁₂: space group P6_3/m, 36 atoms in the primitive cell, 11.15 Å³ per atom, 3.37 g/cm³", "Neighbours: Fe has 6 O (3 at 1.90 and 3 at 2.08 Å) [FeO₆ octahedron, angles 75 to 98°]. B has 3 O at 1.35 Å. P has 4 O (2 at 1.51, 1 at 1.53 and 1 at 1.58 Å). O1 has 1 B at 1.35 Å and 1 P at 1.58 Å (B–O–P 135°). O2 has 1 P at 1.53 Å and 2 Fe at 2.08 Å. O3 has 1 P at 1.51 Å and 1 Fe at 1.90 Å (P–O–Fe 142°). The shortest Fe–Fe distance is 2.95 Å.", "Formation energy: −2.216 eV per atom, from hcp Fe (space group P6_3/mmc; LDA puts this form 160 meV per atom lower than bcc Fe), α-rhombohedral B (space group R-3m), black P (space group Cmce; measured enthalpies usually start from red P or else from white P, which lies higher) and O₂ molecules.", "Magnetism: antiferromagnetic, with no net moment. Spins are opposed in all of the Fe–Fe pairs at 2.95 Å. The spins form alternating (111) layers, 1.7 Å apart. The moments within atomic spheres, whose radii are about 0.4 of each atom's shortest bond and so grow with it, are Fe ±3.66, O3 ±0.10 μB.", "This is the lowest state found from 12 collinear starts. On the structure relaxed from parallel spins, rougher runs with fewer k-points give the states these energies in meV per Fe, by the share of Fe–Fe pairs that are opposed: this order (all at 2.96 Å, all at 4.37 Å and none at 4.65 Å), −65; all at 2.96 Å, all at 4.37 Å and 1/3 at 4.65 Å, −56; all at 2.96 Å, all at 4.37 Å and 2/3 at 4.65 Å, −46; none at 2.96 Å, all at 4.37 Å and half at 4.65 Å, −43; parallel, 0. With each relaxed and with the full k-points, this state lies 66 meV per Fe below parallel spins. The list leaves out further states, from −41 up.", "Band gap (LDA): 0.98 eV, indirect, from L to Γ. The least direct gap is 1.01 eV, at A."]}, "run_times": {"this_calculation": ["The learned potential PET-OMat, first guess at the structure, which DFT may not use (36 atoms): 12 s on 4 vCPUs (AMD EPYC).", "LDA single point, 5 runs (36 atoms): from 16 s (4×4×4 k-mesh, light settings) to 46 s (4×4×4 k-mesh, spin-polarised, light settings) on 4 vCPUs (AMD EPYC), summing to 2.5 min.", "LDA single point, 11 runs (spin-polarised): from 9 s (36 atoms, 5×5×5 k-mesh) to 34 s (36 atoms, 4×4×4 k-mesh, light settings) on 16 vCPUs, summing to 3.8 min.", "LDA relaxation, 9 runs: from 12 s (36 atoms, 4×4×4 k-mesh, spin-polarised, 7 steps) to 81 s (72 atoms, 24 k-points, spin-polarised, 6 steps) on 16 vCPUs, summing to 4.9 min.", "LDA single point with band energies, 2 runs (36 atoms, 5×5×5 k-mesh, spin-polarised): 25 s (bands at 93 k-points) and 2.3 min (bands at 82 k-points) on 16 vCPUs.", "Together these used 3.2 vCPU-hours."]}}